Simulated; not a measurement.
{"formula": "Ba2Ag", "space_group": "C2/m", "property": "plasma frequency and Fermi velocity", "method": {"name": "r²SCAN", "program": "The DFT code and BoltzTraP2 26.3.1", "known_error": "In our tests on 28 metals, its plasma frequencies missed the measured ones by 13% in the median and were mostly too high, most of all in the magnets Fe and FeSn, at 1.7 and 2.6 times the measured."}, "notes": ["BoltzTraP2 interpolated the bands from 574 irreducible k-points. The sums over the Fermi surface are at 300 K, without spin–orbit coupling. The plasma frequency is Drude's, unscreened. All electrons are taken to have one mean free path λ, which isn't calculated. Correlations that make electrons heavier are left out.", "These are the figures of the magnetic order that is given, and can change much with that order."], "caution": "The crystal's structure or ground state is in some doubt; see the notes after the results.", "values": {"plasma_frequency_eV": 2.26, "rms_fermi_velocity_1e5_m_per_s": 3.06, "resistivity_times_mean_free_path_1e-16_ohm_m2": 31.9, "lowest_plasma_frequency_eV": 2.05, "highest_plasma_frequency_eV": 2.62, "resistivity_times_mean_free_path_along_best_axis_1e-16_ohm_m2": 23.9, "resistivity_times_mean_free_path_along_worst_axis_1e-16_ohm_m2": 39.3, "spin_polarisation_of_current_percent": -1}, "structure": {"cell": {"a": 15.395, "b": 4.535, "c": 10.179, "beta": 128.55}, "sites": [["Ba", "4i", 0.0872, 0, 0.3988], ["Ba", "4i", 0.3314, 0, 0.9252], ["Ag", "4i", 0.39, 0, 0.3251]], "relaxed_in": "r²SCAN", "starting_structure": "a calculated one from the Alexandria database"}, "ground_state": {"method": "r²SCAN", "program": "dft", "energy_above_hull_meV_per_atom": 3, "magnetic_order": "ferromagnetic", "kind_of_order_is_decided_in_this_method": false}, "notes_on_the_results": {"notes": ["The plasma frequency is 2.62 eV at 12° from the normal to the bc plane, 2.06 at 12° from c and 2.05 along b, with a root mean square of 2.26.", "The resistivity times λ is 23.9 × 10⁻¹⁶ Ω m² at 10° from the normal to the bc plane, 37.3 along b and 39.3 at 10° from c, with a harmonic mean of 31.9.", "The mean plasma frequency is 1.59 eV for the majority spin and 1.60 eV for the minority spin, which add in squares. In these sums the two spins have 0.49 and 0.47 states per eV and atom, with root-mean-square velocities of 3.01 and 3.11 × 10⁵ m/s. With one relaxation time, the current's spin polarisation is 1%, in favour of the minority spin.", "The remaining notes are on the crystal's structure and ground state.", "The magnetic order is undecided, since no order with opposed spins was tried. DFT often gives a metal weak moments that the real one lacks, so this one's may not be real."]}, "run_times": {"this_property": ["r²SCAN single point with band energies, 5 runs (6 atoms, 375 k-points, spin-polarised): from 43 s (bands at 221 k-points) to 57 s (bands at 574 k-points) on 16 vCPUs (AMD EPYC), summing to 4.0 min.", "BoltzTraP2, band interpolation and Boltzmann transport, 3 runs (6 atoms, 10 bands): from 3 s (85 irreducible k-points) to 4 s (574 irreducible k-points) on 4 vCPUs (AMD EPYC), summing to 10 s.", "Together these used 64 vCPU-minutes."]}}